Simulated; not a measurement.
{"formula": "MgSeO4", "space_group": "Pnma", "property": "lattice thermal conductivity", "of": {"temperature_K": 300}, "method": {"name": "the phonons' Boltzmann equation with three-phonon, four-phonon and isotope scattering, and wave-like tunnelling between branches, on forces from r²SCAN", "program": "The DFT code, phono3py 4.13 and FourPhonon 1.3, with our own scripts for the force constants", "known_error": "In our test of r²SCAN near 300 K on 44 crystals that are bonded in three dimensions, it lay typically 13% above single crystals' measured values and 50% above polycrystals', and one in ten was off by a factor of 2."}, "notes": ["The crystal is taken as perfectly ordered, and any mixing of its elements on one kind of site, as in a solid solution, would usually lower the conductivity, and greatly if their masses differ widely.", "The conductivity is a mean over directions, for the perfect lattice as it is at 0 K, whether or not that survives to this temperature.", "The force constants were fitted to the forces in 58 randomly displaced supercells, with Born charges found by perturbation theory with r²SCAN.", "The strongest bonds set the cubic forces' share, which says little of a loosely held atom.", "The carriers' medians are weighted by the heat that each mode carries, and that of the free path needn't be the product of the other two. These medians follow whichever modes still carry the heat, so more scattering can raise them.", "Branches are counted from the lowest at each wavevector.", "The phonons' mesh has 225 wavevectors, and a listed mode's share of the heat is that of all its equivalent wavevectors together. The modes nearest Γ also stand for the longer waves that the mesh misses, so their shares, and those of the lowest frequencies, depend on the mesh.", "Tunnelling between branches is in the conductivity, and is left out of the shares of the heat and of the medians.", "The grains' walls are taken to scatter every phonon. The values by axis within one grain have the bulk crystal's tunnelling.", "An element's sites are numbered in the order in which the structure lists them.", "Wavevectors q are in the reciprocal axes of the conventional cell.", "The remaining notes are on the crystal's structure and ground state.", "The gap in r²SCAN is typically 20 to 30% too narrow, by our tests."], "values": {"conductivity_W_per_m_K": 3.0, "conductivity_by_axis_W_per_m_K": {"a": 3.8, "b": 2.5, "c": 2.8}, "isotopically_pure_conductivity_W_per_m_K": 3.0, "conductivity_in_100_nm_grains_W_per_m_K": 2.4, "conductivity_by_axis_within_one_100_nm_grain_W_per_m_K": {"a": 2.8, "b": 2.2, "c": 2.2}, "frequency_below_which_heat_is_carried_in_100_nm_grains_cm-1": {"50%": 85, "90%": 287}, "percent_of_heat_by_the_lowest_three_branches_in_100_nm_grains": 52, "lattice_thermal_diffusivity_mm2_per_s": 1.3, "isochoric_heat_capacity_MJ_per_m3_K": 2.37, "heat_carriers": {"median_free_path_nm": 14, "median_speed_km_per_s": 3.0, "median_lifetime_ps": 4.5, "percent_of_heat_capacity_that_carries_half_the_heat": 0.86}, "frequency_below_which_heat_is_carried_cm-1": {"50%": 69, "90%": 233}, "percent_of_heat_by_frequency_cm-1": {"0 to 50": 26, "50 to 100": 41, "100 to 150": 14, "150 to 200": 7, "200 to 250": 3, "250 to 300": 2, "300 to 350": 2, "over 350": 5}, "percent_of_heat_by_branch": {"1": 24, "2": 13, "3": 24, "4": 5, "5": 7, "6": 1, "7 to 72": 26}, "modes_that_carry_the_most_heat": [{"branch": 3, "at": "q = (1/5, 0, 0)", "equivalent_wavevectors": 2, "frequency_cm-1": 50, "speed_km_per_s": 6.6, "lifetime_ps": 29, "percent_of_heat": 9.8}, {"branch": 3, "at": "q = (1/5, 0, 1/9)", "equivalent_wavevectors": 4, "frequency_cm-1": 63, "speed_km_per_s": 5.5, "lifetime_ps": 11, "percent_of_heat": 4.5}, {"branch": 3, "at": "q = (0, 0, 1/9)", "equivalent_wavevectors": 2, "frequency_cm-1": 41, "speed_km_per_s": 5.3, "lifetime_ps": 15, "percent_of_heat": 3.3}, {"branch": 1, "at": "q = (1/5, 0, 1/9)", "equivalent_wavevectors": 4, "frequency_cm-1": 34, "speed_km_per_s": 3.2, "lifetime_ps": 21, "percent_of_heat": 3.1}, {"branch": 1, "at": "q = (0, 0, 1/9)", "equivalent_wavevectors": 2, "frequency_cm-1": 25, "speed_km_per_s": 3.3, "lifetime_ps": 30, "percent_of_heat": 2.5}, {"branch": 1, "at": "q = (1/5, 1/5, 1/9)", "equivalent_wavevectors": 8, "frequency_cm-1": 46, "speed_km_per_s": 3.0, "lifetime_ps": 9.8, "percent_of_heat": 2.5}, {"branch": 1, "at": "q = (0, 1/5, 1/9)", "equivalent_wavevectors": 4, "frequency_cm-1": 39, "speed_km_per_s": 3.0, "lifetime_ps": 15, "percent_of_heat": 2.3}, {"branch": 5, "at": "q = (2/5, 0, 1/9)", "equivalent_wavevectors": 4, "frequency_cm-1": 100, "speed_km_per_s": 5.2, "lifetime_ps": 6.4, "percent_of_heat": 2.0}], "heat_capacity_weighted_anharmonic_linewidth_percent_of_frequency": 3.8, "cubic_forces_at_classical_thermal_displacements_percent_of_harmonic": 15, "four_phonon_percent_of_heat_carrying_phonons_scattering": 12, "tunnelling_percent_of_conductivity": 16}, "structure": {"cell": {"a": 9.035, "b": 6.712, "c": 4.918}, "sites": [["Mg", "4a", 0, 0, 0], ["Se", "4c", 0.1808, 0.25, 0.4756], ["O", "4c", 0.1219, 0.25, 0.7941], ["O", "4c", 0.3644, 0.25, 0.4444], ["O", "8d", 0.1247, 0.0467, 0.3281]], "relaxed_in": "r²SCAN", "starting_structure": "a calculated one from the Materials Project"}, "ground_state": {"method": "r²SCAN", "program": "dft", "energy_above_hull_meV_per_atom": 0, "magnetic_order": "none"}, "notes_on_the_results": {"notes": ["The conductivity would be 14% higher without four-phonon scattering, and unchanged in the relaxation-time approximation.", "Our own correction for the longest sound waves, which phono3py's mesh samples poorly, gives 12% of the conductivity.", "Tunnelling isn't calculated again for the mean values without four-phonon scattering, with one isotope of each element and in grains, but is held at 0.49 W/(m K).", "By the fitted force constants, the lowest optical mode at Γ is 65 cm⁻¹, moving the atoms mostly along c, with 45% of its kinetic energy on O (29% on O3 and 15% on O1), 41% on Se and 14% on Mg; and the lowest mode of the waves that double the cell, at q = (1/2, 0, 0), is 50 cm⁻¹, moving the atoms mostly along c, with 45% of its kinetic energy on Se, 41% on O (25% on O3 and 12% on O1) and 14% on Mg.", "A separate calculation of its harmonic spectrum, by frozen waves, found no imaginary mode at its own wavevectors."]}, "run_times": {"this_property": ["Drawing of randomly displaced supercells: 3 s on 4 vCPUs (AMD EPYC).", "r²SCAN single point, 60 runs: from 8 s (72 atoms, 4 k-points) to 30 s (120 atoms, 6 k-points) on 16 vCPUs (AMD EPYC), summing to 16 min.", "r²SCAN single point, 2 runs (96 atoms, 2 k-points): 26 to 27 s each on 4 vCPUs (AMD EPYC).", "r²SCAN DFPT permittivity and Born charges with their ground state (24 atoms, 36 k-points, further k-points of its own for the field's response): 18 s on 16 vCPUs (AMD EPYC).", "phono3py and FourPhonon, phonon Boltzmann transport with three-phonon scattering and randomly sampled four-phonon processes, after a fit of force constants to given forces (24 atoms, 225 three-phonon q-points): 4.8 min on 16 vCPUs (AMD EPYC).", "Together these used 5.6 vCPU-hours."]}}